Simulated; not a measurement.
{"formula": "La2MnNi9", "space_group": "P4/mmm", "property": "relaxed structure and formation energy", "method": {"name": "r²SCAN", "program": "dft", "known_error": "On magnetic metals in our tests, it missed measured formation enthalpies by 0.08 eV per atom and volumes by 2% on average. Its competing phases and elements may have used any of our builds. Put on one zero, their energies agreed within 0.13 meV per atom in nine of ten, but about one magnetic run in fifty ended in another state."}, "notes": ["A learned potential took the relaxation's first steps, and DFT finished it. No distortion of lower symmetry was looked for, except any that an order of spins or orbitals brings, so the crystal may be unstable against one.", "The hull is built from a list of measured and predicted phases of these elements, in the same method. Most of those were relaxed by a learned potential and then loosely by DFT, which in a few left the potential's cell as it was.", "In our tests the cohesive energies of 22 transition metals missed by 0.4 eV per atom on average, and a compound carries its elements' errors in proportion.", "The states at the Fermi level are averaged over about 0.1 eV.", "A label such as Ni1 counts that element's sites, in the structure's order.", "r²SCAN can give a metal moments that are too large, or that the real one lacks, and can choose the wrong order."], "caution": "Some of these results are doubtful; see the notes after them.", "values": {"formation_energy_eV_per_atom": -0.005, "energy_above_hull_meV_per_atom": 251, "cohesive_energy_eV_per_atom": 4.42, "band_gap_eV": 0.0, "states_at_fermi_level_per_eV_per_atom": 0.62, "unenhanced_sommerfeld_coefficient_mJ_per_K2_per_mol_of_atoms": 1.47, "density_g_per_cm3": 8.61, "volume_Å3_per_atom": 13.84, "magnetic_order": "ferromagnetic", "kind_of_order_is_decided_in_this_method": false, "net_moment_μB_per_formula_unit": 6.25, "dimensions_of_bonding": 3, "is_polar": false, "nearest_neighbours_Å": {"Mn–Ni": 2.48, "Ni–Ni": 2.48, "La–Ni": 2.72}, "neighbours": {"La": "12 Ni (4 at 2.72, 4 at 2.77 and 4 at 2.82 Å) [cuboctahedron]", "Mn": "12 Ni (8 at 2.48 and 4 at 2.72 Å) [cuboctahedron]", "Ni1": "8 Ni at 2.48 Å and 4 Mn at 2.72 Å [cuboctahedron]", "Ni2": "8 Ni (4 at 2.72 and 4 at 2.78 Å) and 4 La at 2.77 Å [cuboctahedron]", "Ni3": "4 La at 2.72 Å and 8 Ni (4 at 2.78 and 4 at 2.81 Å) [cuboctahedron]", "Ni4": "2 Mn at 2.48 Å, 8 Ni (2 at 2.48, 4 at 2.72 and 2 at 2.81 Å) and 2 La at 2.82 Å"}, "shortest_distances_of_other_pairs_Å": {"La–Mn": 3.62, "La–La": 3.84, "Mn–Mn": 3.84}, "lowest_mixture_of_other_formulas": [{"formula": "La5Ni19", "space_group": "R-3m", "share_of_atoms": 0.667, "formation_energy_eV_per_atom": -0.252, "structure_is_by_analogy": true}, {"formula": "LaNi5", "space_group": "P6/mmm", "share_of_atoms": 0.167, "formation_energy_eV_per_atom": -0.235, "structure_is_from": "the Materials Project"}, {"formula": "MnNi", "space_group": "Pm-3m", "share_of_atoms": 0.167, "formation_energy_eV_per_atom": -0.292, "structure_is_from": "the Materials Project"}], "energy_above_that_mixture_meV_per_atom": 251}, "structure": {"cell": {"a": 3.844, "c": 11.237}, "sites": [["La", "2g", 0, 0, 0.3224], ["Mn", "1a", 0, 0, 0], ["Ni", "1c", 0.5, 0.5, 0], ["Ni", "2e", 0, 0.5, 0.5], ["Ni", "2h", 0.5, 0.5, 0.3216], ["Ni", "4i", 0, 0.5, 0.1391]], "relaxed_in": "r²SCAN", "before_relaxation": {"source": "a guess, made by putting other elements into a known structure and scaling its cell", "space_group": "P4/mmm", "cell": {"a": 3.857, "c": 11.111}, "sites": [["La", "2g", 0, 0, 0.3221], ["Mn", "1a", 0, 0, 0], ["Ni", "1c", 0.5, 0.5, 0], ["Ni", "2e", 0, 0.5, 0.5], ["Ni", "2h", 0.5, 0.5, 0.3252], ["Ni", "4i", 0, 0.5, 0.148]]}}, "notes_on_the_results": {"notes": ["The formation energy is relative to double hcp La, antiferromagnetic δ-Mn (lower in r²SCAN than its usual form) and ferromagnetic fcc Ni.", "Another structure of this formula, one built by analogy with a form of La₂Ni₉Al, in space group Cmmm, lies 238 meV per atom below the crystal. That structure has a formation energy of −0.243 eV per atom and 14.3 Å³ per atom, and is listed with 12 atoms in its primitive cell. On its own mesh of k-points, that structure's gap is zero in r²SCAN.", "The magnetic order is undecided, since the lowest states are too close to rank with confidence."]}, "run_times": {"relaxation_and_ground_state": ["The learned potential PET-OMat, first guess at the structure, which DFT may not use (12 atoms): 10 s on 4 vCPUs (AMD EPYC).", "r²SCAN single point, 6 runs (12 atoms, spin-polarised): from 15 s (50 k-points) to 44 s (324 k-points, light settings) on 4 vCPUs (Intel Xeon), summing to 3.1 min.", "r²SCAN single point, 10 runs (spin-polarised): from 20 s (24 atoms, 100 k-points, light settings) to 2.7 min (48 atoms, 162 k-points) on 16 vCPUs (Intel Xeon), summing to 8.7 min.", "r²SCAN relaxation (12 atoms, 256 k-points, spin-polarised, 5 steps): 39 s on 16 vCPUs (Intel Xeon).", "r²SCAN single point with band energies (12 atoms, 648 k-points, bands at 126 k-points, spin-polarised): 46 s on 16 vCPUs (Intel Xeon).", "Together these used 2.9 vCPU-hours."]}}